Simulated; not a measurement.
{"formula": "BaHo2CoO5", "space_group": "Pnma", "property": "effective masses", "method": {"name": "r²SCAN+U without spin–orbit coupling or phonons, as the bare bands' conductivity masses, averaged over each edge's carriers at 300 K", "program": "Our DFT code and BoltzTraP2 26.3.1"}, "notes": ["A carrier's mass is the harmonic mean over directions.", "The distance to the next band is the least at one k-point, among the states within 0.1 eV of the edge.", "The masses are averaged over magnetic domains.", "Real 4f levels, which are left out, can lie within the gap, and then take the place of a band edge.", "The moments are held in their order, which a real crystal may have lost at 300 K. Another order, even of nearly the same energy, can halve or double a heavy mass.", "Values are capped at 50 mₑ. A heavier mass is only rough, and the interpolation's noise can make it far too light.", "These masses can depend strongly on the U, and with the same U two codes differed by a quarter in one of our tests. Real carriers in such a crystal may hop as small polarons, which are left out.", "The remaining notes are on the crystal's structure and ground state.", "Ho is calculated as trivalent, with its 4f electrons held in the core, so their moment and levels are left out. Its PAW file is pslibrary's, regenerated with an added f projector that was set by agreement with VASP.", "In our tests on oxides, the gap in r²SCAN with a U missed measured ones by 0.5 eV on average, and was about as often too wide as too narrow.", "r²SCAN+U can choose the wrong magnetic order, or give one to a crystal that really has none."], "caution": "Some of these results are doubtful; see the notes after them.", "values": {"electron_mass_mₑ": 5.5, "electron_masses_by_direction_mₑ": {"along c": 4.7, "along b": 5.7, "along a": 6.3}, "electron_density_of_states_mass_mₑ": 4.9, "effective_density_of_conduction_states_at_300_K_per_cm3": 2.7e+20, "distance_to_the_next_conduction_band_of_its_spin_eV": 0.0, "hole_mass_mₑ": 40, "hole_masses_by_direction_mₑ": {"along a": 27, "along b": 43, "along c": "over 50"}, "hole_density_of_states_mass_mₑ": 20, "effective_density_of_valence_states_at_300_K_per_cm3": 2.2e+21, "distance_to_the_next_valence_band_of_its_spin_eV": 0.0}, "structure": {"cell": {"a": 12.227, "b": 5.692, "c": 7.03}, "sites": [["Ba", "4c", 0.0992, 0.25, 0.0789], ["Ho", "4c", 0.2083, 0.25, 0.6211], ["Ho", "4c", 0.4256, 0.25, 0.9016], ["Co", "4c", 0.3468, 0.25, 0.307], ["O", "4c", 0.3977, 0.25, 0.577], ["O", "8d", 0.0654, 0.5029, 0.6665], ["O", "8d", 0.2247, 0.4991, 0.3618]], "relaxed_in": "r²SCAN+U (U = 2.3 eV on Co)", "starting_structure": "a measured one from the Crystallography Open Database"}, "ground_state": {"method": "r²SCAN+U", "program": "our DFT code", "energy_above_hull_meV_per_atom": 0, "magnetic_order_without_4f_moments": "antiferromagnetic"}, "notes_on_the_results": {"notes": ["Holes: 27.2 mₑ along a, 42.6 along b and 68 along c, with a harmonic mean of 40.1. Their density-of-states mass, with all bands and valleys, is 19.9 mₑ. At the edge's own wavevector, the next band of its spin lies 0.02 eV lower. Among the states within 0.1 eV of the edge, that vertical distance falls to zero.", "The magnetic cell is twice as large as the crystal's primitive cell. That folds the bands, so the next band can be the same one, brought from another wavevector.", "The remaining notes are on the crystal's structure and ground state.", "Learned potentials relaxed some other structures of this formula and put them higher, and DFT didn't calculate them, so one may still be lower."], "on_the_method": {"known_error": "We have no test on magnets or on bands as narrow as its electrons' and holes', whose masses depend strongly on the functional and the U, and whose real carriers often hop as small polarons."}}, "run_times": {"this_property": ["Our DFT code, r²SCAN+U single point with band energies, 9 runs (72 atoms, 48 k-points, spin-polarised): from 47 s (bands at 2 k-points) to 9.0 min (bands at 160 k-points) on 16 vCPUs (AMD EPYC), summing to 44 min.", "BoltzTraP2, band interpolation and Boltzmann transport (72 atoms, 40 bands, 292 irreducible k-points): 5 s on 4 vCPUs (AMD EPYC).", "Together these used 12 vCPU-hours."]}}